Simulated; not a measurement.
{"formula": "MoO3", "space_group": "Pna2_1", "property": "point defect", "of": {"defect": "O vacancy", "site": ["O", "4a", 0.2512, 0.7711, 0.5362]}, "method": {"name": "HSE06 supercell at one k-point, with the atoms held where r²SCAN left them after a search in PBEsol, and corrected for its size", "program": "VASP 6.6.1, with our DFT code for the band gap and the permittivities, and pydefect 0.10.1 for the correction", "known_error": "Seven anion vacancies' levels were 0.5 eV from measured ones on average."}, "notes": ["In such a compound of Mo, HSE06's gap may be too wide as well as too narrow, and the levels' depths err with it.", "The remaining notes are on the crystal's structure and ground state.", "The gap in r²SCAN is typically 20 to 30% too narrow, by our tests."], "caution": "Some of these results are doubtful; see the notes after them.", "structure": {"cell": {"a": 5.587, "b": 5.423, "c": 7.164}, "sites": [["Mo", "4a", 0.0834, 0.006, 0], ["O", "4a", 0.0083, 0.9309, 0.2479], ["O", "4a", 0.1987, 0.2867, 0.4594], ["O", "4a", 0.2512, 0.7711, 0.5362]], "relaxed_in": "r²SCAN", "starting_structure": "a calculated one from the Alexandria database"}, "values": {"host_band_gap_eV": 3.08, "stable_charges": [2, 1, 0], "further_charges_may_be_stable": true, "transition_levels": [{"charges": "+2/+1", "above_valence_band_eV": 2.57, "below_conduction_band_eV": 0.51}, {"charges": "+1/0", "above_valence_band_eV": null, "below_conduction_band_eV": null}]}, "ground_state": {"method": "r²SCAN", "program": "our DFT code", "energy_above_hull_meV_per_atom": 0, "magnetic_order": "none"}, "notes_on_the_results": {"notes": ["Charges from +2 to 0 were calculated, in a supercell of 64 atoms whose images lie 10.6 Å apart. There, at one mean-value k-point, away from Γ, VASP relaxed seven defect structures with PBEsol, and then, with r²SCAN, the best at each charge that the defect held. A relaxation stops, often at its first step in the second functional, once it is predicted to gain under 4 meV more in the first or 8 meV in the second, and that gain is counted. One that runs out of steps may have up to 50 meV left. The size correction (after Kumagai and Oba) uses a static permittivity of 10 to 125 by axis. Of three sites it is on the one that is lowest at a charge of +2, by 0.02 and 1.02 eV in PBEsol. Its other charges were started only there, and on another site its levels may differ.", "VASP then ran HSE06 on three of the defect's structures and on the perfect cell, with the atoms held. Those are the states that were stable in r²SCAN or might become so, and the hybrid hasn't tested any other charge. The valence-band top is the perfect cell's highest level, moved by r²SCAN's step from its k-point to the true top, and the gap of 3.1 eV is HSE06's by our DFT code.", "As the Fermi level rises through the gap, the defect's charge goes from +2 to +1, then 0. (+2/+1) lies 2.57 eV above the valence-band top and 0.51 eV below the conduction-band bottom. (+1/0) isn't settled: at a charge of 0, a further electron may well be held like the one before it, but this method can't show by how much. It isn't known whether the defect can turn negative.", "Counting from the valence-band top, the study from r²SCAN's energies, in the same gap, has (+2/+1) at 2.39 eV; (+1/0) not settled. That study's energy at a charge of +1 isn't plain r²SCAN's, whose self-interaction tends to spread a carrier. The trapped electron's energy is taken from its orbital, as calculated in the same structure without that carrier. Not all of that study's levels are settled.", "At a charge of +2, its nearest Mo (at first 1.73 Å away) moves about 0.65 Å outwards. At a charge of +1, with one unpaired electron and 51% of the atoms' spin on one Mo, its nearest Mo (at first 1.73 Å away) moves about 0.65 Å outwards.", "At a charge of +1, HSE06 leaves a force of 1.7 eV/Å, net of any in the perfect cell, on an atom, so that state might gain up to some tenths of an eV by relaxing. With self-interaction taken out, the study in r²SCAN traps an electron 0.69 eV from the conduction-band bottom, at a charge of +1. Methods can differ by half an eV or more on such a carrier, even on one structure."]}, "run_times": {"this_property": ["Our DFT code, r²SCAN single point (16 atoms, 48 k-points): 8 s on 4 vCPUs (AMD EPYC).", "Our DFT code, HSE06 single point with band energies (16 atoms, 54 k-points, bands at 3 k-points): 83 s on 16 vCPUs (AMD EPYC).", "Our DFT code, r²SCAN single point with band energies (16 atoms, 96 k-points, bands at 4 k-points): 16 s on 4 vCPUs (AMD EPYC).", "Our DFT code, r²SCAN DFPT Γ-point phonons, permittivity and Born charges with their ground state (16 atoms, 72 k-points, further k-points of its own for the field's response): 51 s on 16 vCPUs (AMD EPYC).", "Our DFT code, r²SCAN DFPT Γ-point phonons with their ground state (16 atoms, 280 k-points): 91 s on 16 vCPUs (AMD EPYC).", "pydefect, finite-size charge corrections, 14 runs: 2 to 4 s each on 4 vCPUs, summing to 36 s.", "Its runs, timed or not, include those on the perfect crystal, and the semilocal search for the defect's structures."]}}